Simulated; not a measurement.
{"formula": "CrTiO3(OH)", "space_group": "Pmc2_1", "property": "a calculation that gave no result", "of": {"calculation": "magnetocrystalline anisotropy", "settings": {"functional": "r2SCAN", "self-consistent": false}}, "method": {"name": "magnetocrystalline anisotropy, for the crystal as relaxed in r²SCAN+U (U = 1 eV on Cr and 1.4 eV on Ti)", "program": "dft"}, "notes": ["The remaining notes are on the crystal's structure and ground state.", "In our tests on oxides, the gap in r²SCAN with a U missed measured ones by 0.5 eV on average, and was about as often too wide as too narrow.", "r²SCAN+U can choose the wrong magnetic order, or give one to a crystal that really has none."], "structure": {"cell": {"a": 2.948, "b": 4.72, "c": 9.737}, "sites": [["Cr", "2a", 0, 0.2077, 0], ["Ti", "2b", 0.5, 0.302, 0.2829], ["O", "2a", 0, 0.084, 0.3582], ["O", "2a", 0, 0.4509, 0.168], ["O", "2b", 0.5, 0.0152, 0.1031], ["O", "2b", 0.5, 0.4163, 0.9139], ["H", "2b", 0.5, 0.1895, 0.6124]], "relaxed_in": "r²SCAN+U (U = 1 eV on Cr and 1.4 eV on Ti)", "starting_structure": "a calculated one, made by putting other elements into a structure from the Materials Project or the Crystallography Open Database and relaxing it with the learned potential PET-OMat"}, "ground_state": {"method": "r²SCAN+U", "program": "dft", "energy_above_hull_meV_per_atom": 15, "magnetic_order": "antiferromagnetic"}, "notes_on_the_results": {"notes": ["The anisotropy is not settled, since the spins' response to spin–orbit coupling comes out unstable. An unstable response may be the method's fault, or the calculated collinear order may be no minimum."]}, "run_times": {"this_calculation": ["r²SCAN single point with force-theorem magnetic anisotropy, stopped by an error, 3 runs (28 atoms, 32 k-points, spin-polarised): 36 to 72 s each on 16 vCPUs (Intel Xeon), summing to 3.0 min."]}}